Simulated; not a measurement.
{"formula": "Rb4TlCl5", "space_group": "I4/m", "property": "refractive index and optical absorption", "method": {"name": "r²SCAN+rVV10 by independent particles, moved to HSE06's gap, without excitons, local fields, phonons or spin–orbit coupling", "program": "dft", "known_error": "In our tests on 54 crystals with direct gaps over 1.2 eV, it missed the refractive index measured below the gap by 3% on average, while Abbe numbers were about a quarter too high, and absorption near the edge was often only half the measured."}, "notes": ["If p, d or f levels of Tl form a band edge, spin–orbit coupling mixes them, which can shrink the spread between polarisations.", "The onsets share the error of HSE06's gap. In our tests on ten halides of Tl or Pb, HSE06 without spin–orbit coupling missed the measured gap by 0.3 eV on average, either way.", "In our tests on five halides of Tl or Pb, HSE06's gap with the coupling was 0.4 to 1.0 eV narrower than the measured one.", "Coordinates of k are in the reciprocal axes of the conventional cell.", "The remaining notes are on the crystal's structure and ground state.", "Without spin–orbit coupling, the gap in r²SCAN+rVV10 of a halide of Tl or Pb is typically about 10% too narrow.", "With spin–orbit coupling a gap in r²SCAN+rVV10 is usually too narrow, so it needn't be nearer the real one than the gap without."], "caution": "Some of these results are doubtful; see the notes after them.", "values": {"refractive_index_at_long_wavelengths": 1.66, "electronic_permittivity": 2.75, "refractive_index_at_589_nm": 1.69, "refractive_index_at_589_nm_by_polarisation": {"across c": 1.68, "along c": 1.7}, "birefringence_at_long_wavelengths": 0.01, "birefringence_at_589_nm": 0.014, "abbe_number": 31, "onset_of_direct_absorption_at_1_per_μm_eV": 5.1, "onset_above_band_gap_eV": 0.02, "onset_of_direct_absorption_at_10_per_μm_eV": 5.1, "direct_absorption_at_589_nm_per_μm": 0, "efficiency_of_an_ideal_solar_cell_0.5_μm_thick_by_direct_absorption_percent": 0.0}, "structure": {"cell": {"a": 10.286, "c": 6.506}, "sites": [["Rb", "8h", 0.2011, 0.4002, 0], ["Tl", "2a", 0, 0, 0], ["Cl", "2b", 0, 0, 0.5], ["Cl", "8h", 0.0982, 0.703, 0]], "relaxed_in": "r²SCAN+rVV10", "starting_structure": "a calculated one from the Alexandria database"}, "ground_state": {"method": "r²SCAN+rVV10", "program": "dft", "energy_above_hull_meV_per_atom": 11, "magnetic_order": "none"}, "notes_on_the_results": {"notes": ["Every transition is moved up by 0.58 eV, which makes the least direct gap 5.10 eV, as in HSE06. That is also its band gap, to within 0.02 eV.", "The transition across r²SCAN+rVV10's least direct gap, at the zone-boundary point k = (0.5, 0, 0.5), is allowed: its Kane energy 2|p|²/m is 3.49 eV, as a mean over polarisations (0.08 across c and 10 along c).", "Some polarisation reaches 1 per μm at 5.10 eV, and at 5.58 eV all of them do, a spread of 0.48 eV. By axis, it is first reached at 5.58 eV across c and 5.10 eV along c.", "Up to 12 eV, the mean ε₂, smoothed by 0.1 eV, has peaks of 1.8 at 6.0 eV, 3.9 at 7.0 eV, 3.2 at 9.8 eV and 3.0 at 11.5 eV.", "Spin–orbit coupling, which is left out, narrows the least direct gap by 0.48 eV, and may move the onsets by as much."]}, "run_times": {"this_property": ["HSE06 single point with band energies (10 atoms, 3×3×3 k-mesh, bands at 4 k-points): 11 s on 16 vCPUs (AMD EPYC).", "r²SCAN+rVV10 single point with independent-particle optics (10 atoms, 45 k-points, 102 bands, k·p interpolation between the k-points): 25 s on 4 vCPUs (AMD EPYC).", "r²SCAN+rVV10 single point with independent-particle optics (10 atoms, 45 k-points, 1 k-point for the optics, 32 empty bands): 20 s on 4 vCPUs (AMD EPYC).", "Together these used 5.9 vCPU-minutes."]}}